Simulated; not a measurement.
{"formula": "Ni3InSnS2", "space_group": "R-3m", "property": "plasma frequency and Fermi velocity", "method": {"name": "r²SCAN", "program": "The DFT code and BoltzTraP2 26.3.1", "known_error": "In our tests on 28 metals, its plasma frequencies missed the measured ones by 13% in the median and were mostly too high, most of all in the magnets Fe and FeSn, at 1.7 and 2.6 times the measured."}, "notes": ["BoltzTraP2 interpolated the bands from 489 irreducible k-points. The sums over the Fermi surface are at 300 K, without spin–orbit coupling. The plasma frequency is Drude's, unscreened. All electrons are taken to have one mean free path λ, which isn't calculated. Correlations that make electrons heavier are left out.", "These are the figures of the magnetic order that is given, and can change much with that order."], "caution": "The crystal's structure or ground state is in some doubt; see the notes after the results.", "values": {"plasma_frequency_eV": 3.61, "rms_fermi_velocity_1e5_m_per_s": 3.57, "resistivity_times_mean_free_path_1e-16_ohm_m2": 15.3, "lowest_plasma_frequency_eV": 3.15, "highest_plasma_frequency_eV": 3.82, "resistivity_times_mean_free_path_along_best_axis_1e-16_ohm_m2": 13.6, "resistivity_times_mean_free_path_along_worst_axis_1e-16_ohm_m2": 20.6, "spin_polarisation_of_current_percent": 13}, "structure": {"cell": {"a": 5.454, "c": 13.213}, "sites": [["Ni", "9d", 0.5, 0, 0.5], ["In", "3b", 0, 0, 0.5], ["Sn", "3a", 0, 0, 0], ["S", "6c", 0, 0, 0.278]], "relaxed_in": "r²SCAN", "starting_structure": "a calculated one from the Open Quantum Materials Database"}, "ground_state": {"method": "r²SCAN", "program": "dft", "energy_above_hull_meV_per_atom": 26, "magnetic_order": "ferromagnetic", "kind_of_order_is_decided_in_this_method": false}, "notes_on_the_results": {"notes": ["The plasma frequency is 3.82 eV in the ab plane and 3.15 along c, with a root mean square of 3.61.", "The resistivity times λ is 13.6 × 10⁻¹⁶ Ω m² in the ab plane and 20.6 along c, with a harmonic mean of 15.3.", "The mean plasma frequency is 2.72 eV for the majority spin and 2.38 eV for the minority spin, which add in squares. In these sums the two spins have 0.27 and 0.37 states per eV and atom, with root-mean-square velocities of 4.13 and 3.10 × 10⁵ m/s. With one relaxation time, the current's spin polarisation is 13%, in favour of the majority spin.", "The remaining notes are on the crystal's structure and ground state.", "The crystal lies 26 meV per atom above another structure of this formula, one from OQMD in space group R-3m too but with its atoms arranged differently.", "The magnetic order is undecided, since the lowest states are too close to rank with confidence. DFT often gives a metal weak moments that the real one lacks, so this one's may not be real."]}, "run_times": {"this_property": ["r²SCAN single point with band energies, 5 runs (7 atoms, 9×9×9 k-mesh, spin-polarised): from 11 s (bands at 85 k-points) to 23 s (bands at 320 k-points) on 16 vCPUs (AMD EPYC), summing to 86 s.", "BoltzTraP2, band interpolation and Boltzmann transport, 3 runs (7 atoms, 11 bands): from 9 s (85 irreducible k-points) to 11 s (489 irreducible k-points) on 4 vCPUs (AMD EPYC), summing to 30 s.", "Together these used 25 vCPU-minutes."]}}